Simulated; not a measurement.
{"formula": "C10H8Br2Cl2CuN2", "space_group": "P2_1/c", "property": "relaxed structure and formation energy", "method": {"name": "r²SCAN+rVV10", "program": "dft", "known_error": "On molecular and organic crystals with hydrogen in our tests, none with a Hubbard U, it put 14 formation energies 0.1 eV per atom below their measured enthalpies, and made volumes 5% too small, on average. Its competing phases and elements may have used any of our builds. Put on one zero, their energies agreed within 0.13 meV per atom in nine of ten, but about one magnetic run in fifty ended in another state."}, "notes": ["The hull is built from a list of measured and predicted phases of these elements, in the same method. Most of those were relaxed by a learned potential and then loosely by DFT, which in a few left the potential's cell as it was.", "In our tests the cohesive energies of 22 transition metals missed by 0.4 eV per atom on average, and a compound carries its elements' errors in proportion.", "The formation energy leaves out zero-point energy, which matters with so much hydrogen.", "The cohesive energy is relative to free atoms, and not to free molecules.", "An organic compound can lie far above the hull and still keep, since its bonds change only over high barriers.", "The groups are judged by their atoms' distances, and leave out bonds to metals.", "A label such as H1 counts that element's sites, in the structure's order.", "Our list of phases has no other structure of this formula, so none was compared.", "r²SCAN binds monovalent Cu in halides too weakly against divalent Cu and the metal, by 0.3 to 0.5 eV for each Cu atom in our tests against measurement. So it makes the real CuCl, CuBr and CuI unstable, and halides with less Cu too stable.", "Its gap is called direct or indirect in the zone of the magnetic cell, which is twice as large as the crystal's primitive cell and folds its bands.", "Without a U, the gap in r²SCAN+rVV10 of a compound with moments on an open d shell can be several times too narrow.", "r²SCAN+rVV10 can choose the wrong magnetic order, or give one to a crystal that really has none."], "values": {"formation_energy_eV_per_atom": -0.096, "energy_above_hull_meV_per_atom": 294, "cohesive_energy_eV_per_atom": 4.7, "band_gap_eV": 1.55, "gap_is_direct": true, "least_direct_gap_eV": 1.55, "density_g_per_cm3": 2.41, "volume_Å3_per_atom": 12.43, "magnetic_order": "antiferromagnetic", "kind_of_order_is_decided_in_this_method": true, "net_moment_μB_per_formula_unit": 0.0, "covalent_groups_of_non_metals_per_formula_unit": {"C5H4BrN": 2}, "dimensions_of_bonding": 0, "is_polar": false, "nearest_neighbours_Å": {"H–C": 1.08, "N–C": 1.34, "C–C": 1.39, "C–Br": 1.89, "N–Cu": 1.99, "Cu–Cl": 2.3}, "neighbours": {"N": "2 C at 1.34 Å (120° apart) and 1 Cu at 1.99 Å", "H1, H2, H3 and H4": "1 C at 1.08 Å", "Cu": "2 N at 1.99 Å (180° apart) and 4 Cl (2 at 2.30 and 2 at 3.02 Å)", "C1 and C5": "1 H at 1.08 Å and 2 C at 1.39 Å (C–C–C 117 to 120°)", "C2 and C3": "1 H at 1.08 Å, 1 N at 1.34 Å and 1 C at 1.39 Å (N–C–C 121 to 122°)", "C4": "2 C at 1.39 Å (120° apart) and 1 Br at 1.89 Å", "Br": "1 C at 1.89 Å", "Cl": "2 Cu at 2.30 and 3.02 Å (90° apart)"}, "shortest_distances_of_other_pairs_Å": {"Cu–C": 2.9, "Cu–Cu": 3.79}, "lowest_mixture_of_other_formulas": [{"formula": "NH4Cl", "space_group": "P-43m", "share_of_atoms": 0.48, "formation_energy_eV_per_atom": -0.706, "structure_is_from": "the Materials Project"}, {"formula": "C", "share_of_atoms": 0.4}, {"formula": "CuBr2", "space_group": "C2/m", "share_of_atoms": 0.12, "formation_energy_eV_per_atom": -0.422, "structure_is_from": "the Materials Project"}], "energy_above_that_mixture_meV_per_atom": 294}, "structure": {"cell": {"a": 3.791, "b": 13.774, "c": 11.903, "beta": 90.66}, "sites": [["N", "4e", 0.0038, 0.1395, 0.9556], ["H", "4e", 0.009, 0.0912, 0.3652], ["H", "4e", 0.2177, 0.6077, 0.6985], ["H", "4e", 0.2256, 0.1823, 0.1068], ["H", "4e", 0.232, 0.7188, 0.2617], ["Cu", "2a", 0, 0, 0], ["C", "4e", 0.0072, 0.1667, 0.3909], ["C", "4e", 0.12, 0.6658, 0.6457], ["C", "4e", 0.1277, 0.2074, 0.0261], ["C", "4e", 0.134, 0.1956, 0.4954], ["C", "4e", 0.1248, 0.7381, 0.1801], ["Br", "4e", 0.3088, 0.104, 0.6004], ["Cl", "4e", 0.361, 0.5358, 0.3514]], "relaxed_in": "r²SCAN+rVV10", "before_relaxation": {"source": "a measured one from the Crystallography Open Database", "space_group": "P2_1/c", "cell": {"a": 3.818, "b": 13.831, "c": 12.05, "beta": 91.53}, "sites": [["N", "4e", 0.0008, 0.1402, 0.9559], ["H", "4e", 0.007, 0.1002, 0.3704], ["H", "4e", 0.2055, 0.619, 0.6948], ["H", "4e", 0.2111, 0.1903, 0.0975], ["H", "4e", 0.223, 0.7202, 0.2493], ["Cu", "2a", 0, 0, 0], ["C", "4e", 0.0028, 0.1661, 0.3922], ["C", "4e", 0.1211, 0.6672, 0.6447], ["C", "4e", 0.1244, 0.2086, 0.0259], ["C", "4e", 0.1276, 0.1951, 0.4958], ["C", "4e", 0.1283, 0.737, 0.1782], ["Br", "4e", 0.3054, 0.1041, 0.6005], ["Cl", "4e", 0.3591, 0.5351, 0.355]]}}, "measured": ["Measured at 80 K: a = 3.818 Å, b = 13.831 Å, c = 12.050 Å and β = 91.53° (Awwadi et al., Crystal Growth & Design, 2006; COD 4511495). The relaxed volume is 2.3% smaller. In the measured cell, the relaxed fractional coordinates put every atom but H within 0.05 Å of its measured place, and every H within 0.17 Å. A measured place of H is often rough, above all where it was found with X-rays, which hardly see H and put it too near the atom that it is bonded to."], "notes_on_the_results": {"notes": ["DFT reaches this structure both by itself and after a learned potential has taken the relaxation's first steps. No distortion of lower symmetry was looked for, except any that an order of spins or orbitals brings, so the crystal may be unstable against one.", "Through its 2 N and 4 Cl, Cu shares edges with 2 Cu. That count leaves out C and Br.", "The strongest bonds, judged by their lengths, form separate CuC₁₀N₂H₈Br₂Cl₂ groups, and the shortest contact between those is H–H at 2.40 Å. Between atoms other than H it is Cu–Cl at 3.02 Å.", "The formation energy is relative to N₂ molecules, H₂ molecules, fcc Cu, graphite, solid Br₂ and Cl₂ molecules."]}, "run_times": {"relaxation_and_ground_state": ["The learned potential PET-MAD, first guess at the structure, which DFT may not use (50 atoms): 27 s on 4 vCPUs (AMD EPYC).", "r²SCAN+rVV10 single point, 11 runs: from 7 s (50 atoms, 12 k-points, light settings) to 19 s (100 atoms, 6 k-points, spin-polarised, light settings) on 16 vCPUs, summing to 2.3 min.", "r²SCAN+rVV10 relaxation, 4 runs (spin-polarised): from 34 s (50 atoms, 12 k-points, 8 steps) to 54 s (100 atoms, 32 k-points, 2 steps) on 16 vCPUs (AMD EPYC), summing to 2.9 min.", "r²SCAN+rVV10 single point with band energies, 2 runs (100 atoms, 32 k-points, spin-polarised): 1.7 min (bands at 40 k-points) and 2.0 min (bands at 68 k-points) on 16 vCPUs (AMD EPYC).", "Together these used 2.4 vCPU-hours."]}}